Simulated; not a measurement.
{"formula": "YPO4", "space_group": "I4_1/amd", "property": "relaxed structure and ground state", "method": {"name": "PBE", "program": "VASP 6.6.1", "in_general": "The crystal is relaxed with density functional theory in VASP, a plane-wave PAW code, using PBE, a GGA functional, with spin. DFT starts from a learned potential's guess (PET-MAD or PET-OMat) where that lies near the starting structure, and from the starting structure too where the guess goes far. A few collinear magnetic orders are tried wherever a moment survives, and the relaxation keeps the starting symmetry unless such an order lowers it. All this is at 0 K, for perfectly ordered crystals, without zero-point energy, spin–orbit coupling, a Hubbard U or long-range dispersion forces. VASP gives the energies, forces and stresses, and our own optimiser moves the atoms and the cell, with the stress corrected for the finite cutoff."}, "values": {"volume_Å3_per_atom": 12.27, "density_g_per_cm3": 4.15, "formation_energy_eV_per_atom": -3.024, "band_gap_eV": 5.88, "least_direct_gap_eV": 5.94, "magnetic_order": "none"}, "structure": {"origin_choice": 2, "cell": {"a": 6.975, "c": 6.052}, "sites": [["Y", "4a", 0, 0.75, 0.125], ["P", "4b", 0, 0.25, 0.375], ["O", "16h", 0, 0.076, 0.2144]], "relaxed_in": "PBE", "starting_structure": "a measured one from the Crystallography Open Database", "before_relaxation": {"space_group": "I4_1/amd", "origin_choice": 2, "cell": {"a": 6.882, "c": 6.018}, "sites": [["Y", "4a", 0, 0.75, 0.125], ["P", "4b", 0, 0.25, 0.375], ["O", "16h", 0, 0.0749, 0.2147]]}}, "measured": ["Measured at an unlisted temperature: a = 6.882 Å and c = 6.018 Å (Milligan et al., Inorganica Chimica Acta 60, 39, 1982; COD 1530427). The relaxed volume is 3.3% larger. In the measured cell, the relaxed fractional coordinates put every atom within 0.01 Å of its measured place."], "notes_on_the_results": {"notes": ["Relaxed YPO₄: space group I4_1/amd, 12 atoms in the primitive cell, 12.27 Å³ per atom, 4.15 g/cm³", "Neighbours: Y has 8 O (4 at 2.34 and 4 at 2.39 Å) [distorted YO₈ triangular dodecahedron]. P has 4 O at 1.56 Å. O has 1 P at 1.56 Å and 2 Y at 2.34 and 2.39 Å. The shortest Y–Y distance is 3.80 Å.", "Formation energy: −3.024 eV per atom, from hcp Y (space group P6_3/mmc), black P (space group Cmce; measured enthalpies usually start from red P or else from white P, which lies higher) and O₂ molecules.", "Magnetism: no moments survive from a start with parallel spins.", "Band gap (PBE): 5.88 eV, indirect, from Γ to a point near k = (0.36, 0.36, 0). The least direct gap is 5.94 eV, at Γ. Here k is in the reciprocal axes of the conventional cell."]}, "run_times": {"this_calculation": ["VASP, PBE single point, 2 runs (12 atoms): 28 s (32 k-points, spin-polarised, light settings) and 30 s (5×5×5 k-mesh) on 16 vCPUs.", "The learned potential PET-OMat, finite-difference Hessian to precondition DFT's relaxation (12 atoms): 11 s on 4 vCPUs (AMD EPYC).", "VASP, PBE relaxation (12 atoms, 32 k-points, 3 steps): 38 s on 16 vCPUs (Intel Xeon).", "VASP, PBE single point with band energies (12 atoms, 4×4×4 k-mesh, bands at 99 k-points): 61 s on 16 vCPUs (AMD EPYC).", "Together these used 43 vCPU-minutes."]}}